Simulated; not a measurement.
{"formula": "Y4PtGa3", "space_group": "Imm2", "property": "surface energy and work function", "of": {"face": "(0 0 1)", "terminations": ["Y, with Pt at 0.66 Å beneath it as cut", "Y, with Ga at 0.80 Å beneath it as cut"]}, "method": {"name": "r²SCAN on a slab", "program": "dft", "known_error": "In our r²SCAN tests, work functions were 0.2 eV too low on average and up to 0.7 (37 faces of 16 crystals), and five elements' mean surface energies within 21% of measurement; compounds' are untested."}, "notes": ["The surface stress is rough: in our test on one face of a metal, it went from 0.8 to 1.9 N/m with the mesh and the thickness.", "The cut breaks 23.2 Y–Y (3.75 Å), 5.8 Y–Ga (3.13 Å) and 5.8 Y–Pt (2.99 Å) bonds per nm², for the two new faces together.", "The slab's two sides differ, so its energy and stress are their means, and any pair of numbers is in the order of the terminations.", "The slab is bare and stoichiometric. A learned potential (PET-OMat) chose its cut and starting positions, from which r²SCAN relaxed it, with its middle held. A reconstruction may have been missed, and no other thickness was tried.", "The values leave out spin–orbit coupling."], "values": {"mean_surface_energy_J_per_m2": 0.94, "work_function_eV": [3.11, 2.83], "mean_tensile_surface_stress_averaged_over_directions_N_per_m": 1.1, "outer_atoms_move_out_from_slab_middle_A": [{"Y": -0.03}, {"Y": -0.18}]}, "structure": {"cell": {"a": 3.963, "b": 4.342, "c": 21.803}, "sites": [["Y", "2a", 0, 0, 0], ["Y", "2a", 0, 0, 0.3929], ["Y", "2b", 0, 0.5, 0.1357], ["Y", "2b", 0, 0.5, 0.75], ["Pt", "2a", 0, 0, 0.5302], ["Ga", "2a", 0, 0, 0.8562], ["Ga", "2b", 0, 0.5, 0.2818], ["Ga", "2b", 0, 0.5, 0.6099]], "relaxed_in": "r²SCAN", "starting_structure": "a calculated one, made by putting other elements into a structure from the Materials Project or the Crystallography Open Database and relaxing it with the learned potential PET-OMat", "slab": {"atoms": 8, "thickness_A": 10.9, "surface_cell": {"a": 3.96, "b": 4.34, "gamma": 90.0}}}, "ground_state": {"method": "r²SCAN", "program": "dft", "energy_above_hull_meV_per_atom": 20, "magnetic_order": "none"}, "notes_on_the_results": {"notes": ["Another cut of this face gives 0.89 J/m², as the mean of its two sides."]}, "run_times": {"this_property": ["The learned potential PET-OMat, first guess at the structure, which DFT may not use (8 atoms): 10 s on 4 vCPUs (AMD EPYC).", "The learned potential PET-OMat, screening and relaxations of candidate slabs, 3 runs (at most 112 atoms): from 45 s (1 face) to 4.0 min (15 faces) on 16 vCPUs (AMD EPYC), summing to 5.8 min.", "r²SCAN relaxation in a fixed cell, 6 runs (cell with vacuum): from 15 s (8 atoms, 90 k-points, 4 steps) to 3.7 min (24 atoms, 36 k-points, 6 steps) on 16 vCPUs, summing to 8.5 min.", "r²SCAN single point, 2 runs (8 atoms, 182 k-points, cell with vacuum): 63 to 64 s each on 4 vCPUs (Intel Xeon).", "r²SCAN single point, 7 runs: from 34 s (8 atoms, 1,105 k-points) to 2.9 min (24 atoms, 70 k-points, cell with vacuum) on 16 vCPUs, summing to 12 min.", "Together these used 7.1 vCPU-hours.", "These runs were for 6 cuts of its faces together."]}}